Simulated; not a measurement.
{"reaction": "ZnMe(NiPr2) → ZnMe(NHiPr) + propene", "what": "Loss of an alkene from NiPr2 in (diisopropylamido)(methyl)zinc, in the gas", "ligands": {"Me": "methyl", "NiPr2": "diisopropylamido", "NHiPr": "isopropylamido"}, "about": "Each species is calculated as one uncharged molecule in vacuum, in its lowest form found, whatever its form in a real solid, liquid or vapour. Molecules are chosen to fill series, and some have never been made.", "series": ["Loss of an alkene from X in ZnMeX, in the gas", "Loss of an alkene from NiPr2 in Zn(NiPr2)Z, in the gas"], "method": {"program": "The DFT code, in Gaussian basis sets, with all electrons and scalar relativity (X2C).", "structures": "Shapes, conformers and spins were searched with the learned potential OrbMol-v2. The lowest few of each spin were then relaxed in PBE0-D3(BJ), which also gave the harmonic vibrations. That used x2c-TZVPPall on C and H, and the energies' basis on other atoms.", "energies": "Single points on those structures, each with a search for lower electronic states, in x2c-TZVPPall (quadruple zeta from K on) with added diffuse functions, and with no counterpoise correction. Open shells are unrestricted, and so is a singlet where that lowers it. Each species has the spin that is lowest in ωB97M-V, which is the main method. ωB97M(2) is a double hybrid.", "CCSD(T)": "On restricted Hartree–Fock orbitals, in x2c-TZVPPall, plus MP2's change on going to x2c-QZVPPall with added diffuse functions. Hf to Hg instead have cc-pwCVTZ-PP and cc-pwCVQZ-PP, with core potentials. The valence is correlated, with any shells just under it, and the rest is frozen. It isn't extrapolated to a complete basis.", "thermal_terms": "An ideal gas at 1 bar, of rigid rotors with PBE0-D3(BJ)'s unscaled harmonic vibrations. The entropy of modes under about 100 cm⁻¹ is damped by Grimme's formula. Only one conformer counts, so entropies and free energies of floppy molecules are rough. All the methods share these terms, and the spin–orbit shift.", "charges_and_bond_orders": "Intrinsic charges and spin populations come from the DFT code's own form of intrinsic atomic orbitals, and bond orders are Wiberg–Mayer indices in similar orbitals.", "spin_orbit_coupling": "Only degenerate radicals' first-order lowering is counted, from their PBE0 orbitals, or for a free atom from the DFT code's built-in PBE atom."}, "check_against_measurements": "This kind of step is unchecked, as the check had no such case. On 16 measured enthalpies of reductive elimination (of H2, CH4, SiH4 or a halogen, mostly from groups 13 and 14), ωB97M-V is off by a mean of 11 kJ/mol (3.7%), and passes the marks that were set beforehand.", "check_of_the_search": "Of 139 random reactions that were searched again, with 2.5 times the effort and other random starts, 0 of 263 species and 2 of 32 saddles came out over 4 kJ/mol lower. The largest fall in a barrier was 41 kJ/mol (13%). The reaction enthalpies moved by a mean of 0.1 kJ/mol (0.04%). That leaves out 1 whose repeat hadn't ended.", "products_less_reactants": {"enthalpy_at_298_K_kJ_per_mol": {"ωB97M-V": 73.6, "PBE0-D3(BJ)": 83.3, "r²SCAN-D4": 77.3, "ωB97M(2)": 78.7, "CCSD(T)": 78.0}, "agreement": "The 5 values agree on its sign. They span 10 kJ/mol, or 13% of ωB97M-V's.", "its_parts_kJ_per_mol": {"ωB97M-V electronic energy": 82.5, "spin–orbit shift": 0.0, "PBE0-D3(BJ) zero-point energy": -11.6, "heating to 298 K": 2.7}, "PBE0-D3(BJ)_entropy_at_298_K_J_per_mol_K": 198, "ωB97M-V_Gibbs_energy_at_1_bar_kJ_per_mol": {"298 K": 14, "500 K": -27, "700 K": -68}, "D3(BJ)_dispersion's_part_of_PBE0's_value_kJ_per_mol": 17.5}, "barrier": {"path": "One step, in the reactant's spin, in which a hydrogen moves from the alkyl group's second carbon to the ligand's donor atom, whose bond to that group breaks. No other mechanism was searched, and one may be faster.", "search": "It's the lowest found in 32 tries with the learned potential OrbMol-v2, refined in PBE0-D3(BJ). Only the potential's own saddle, which lies close by, was followed downhill to both sides.", "check_against_measurements": "This kind of step is unchecked, as the check had no such case. A check on 9 measured activation energies (of β-hydride elimination from alkyls of B, Al and Ga, and of the decay of SiH4, Si2H6 and GeH4) missed its marks, as only 5 gave a saddle in PBE0. With ωB97M-V added for such saddles, 9 of the same cases give one, and ωB97M-V is off by a mean of 10 kJ/mol (6.3%), and most on Si2H6, whose saddle lies under its products. Its changes between like molecules are 83% off, and too few are clear for a verdict.", "from_the_separate_reactants_to_the_saddle_without_tunnelling": {"enthalpy_at_298_K_kJ_per_mol": {"ωB97M-V": 258.2, "PBE0-D3(BJ)": 250.5, "r²SCAN-D4": 247.5, "ωB97M(2)": 260.8, "CCSD(T)": 256.5}, "agreement": "The 5 values agree on its sign. They span 13 kJ/mol, or 5% of ωB97M-V's.", "its_parts_kJ_per_mol": {"ωB97M-V electronic energy": 274.0, "spin–orbit shift": 0.0, "PBE0-D3(BJ) zero-point energy": -15.2, "heating to 298 K": -0.6}, "PBE0-D3(BJ)_entropy_at_298_K_J_per_mol_K": -3, "ωB97M-V_Gibbs_energy_at_1_bar_kJ_per_mol": {"298 K": 259, "500 K": 259, "700 K": 260}, "D3(BJ)_dispersion's_part_of_PBE0's_value_kJ_per_mol": -2.5}, "saddle_in_PBE0-D3(BJ)": {"imaginary_wavenumber_cm⁻¹": 985, "breaking": [{"bond": "C–H", "length_Å": 1.708, "order": 0.3}, {"bond": "N–C", "length_Å": 1.547, "order": 0.87}], "forming": [{"bond": "N–H", "length_Å": 1.148, "order": 0.57}], "moving_hydrogen's_intrinsic_charge_e": 0.26, "centre's_intrinsic_charge_e": 1.22, "atoms_Å": "Zn 0.000 0.000 0.000; C 1.538 1.064 0.399; H 1.249 2.097 0.600; H 2.241 1.062 -0.436; H 2.050 0.674 1.280; C -2.270 0.166 -2.327; C -1.985 -1.187 -1.706; C -0.967 -1.969 -2.514; N -1.571 -1.000 -0.304; C -1.773 -2.257 0.575; C -0.790 -2.194 1.725; C -3.193 -2.052 1.002; H -2.632 0.052 -3.351; H -1.363 0.781 -2.370; H -3.024 0.706 -1.753; H -2.925 -1.750 -1.669; H -0.737 -2.931 -2.055; H -1.345 -2.158 -3.522; H -0.031 -1.408 -2.611; H -1.552 -3.127 -0.055; H 0.258 -2.184 1.398; H -0.986 -1.305 2.334; H -0.919 -3.060 2.375; H -3.924 -2.596 0.402; H -3.370 -2.233 2.062; H -2.526 -0.675 0.244"}}, "rates": {"method": "Transition-state theory for this one path, with no tunnelling or recrossing. It's capped where the step or its reverse would outrun the collisions of hard spheres 5 Å across. It's the forward rate alone, in the high-pressure limit, so a small molecule at a reactor's pressure can be far slower, and a surface far faster. The rates aren't checked against measurements, and an error of 10 kJ/mol changes one 8-fold at 300 °C. The methods share their entropies, whose error can be tenfold too, and isn't in the spread.", "200 °C": {"log10_of_the_rate_per_s": {"ωB97M-V": -15.6, "PBE0-D3(BJ)": -14.8, "r²SCAN-D4": -14.5, "ωB97M(2)": -15.9, "CCSD(T)": -15.4}, "spread_across_methods_in_powers_of_ten": 1.5, "in_ωB97M-V": {"set_by": "the saddle", "ΔH_kJ_per_mol": 258, "log10_of_the_prefactor_of_exp(−ΔH/RT)_per_s": 12.9}}, "300 °C": {"log10_of_the_rate_per_s": {"ωB97M-V": -10.6, "PBE0-D3(BJ)": -9.9, "r²SCAN-D4": -9.6, "ωB97M(2)": -10.8, "CCSD(T)": -10.4}, "spread_across_methods_in_powers_of_ten": 1.2, "in_ωB97M-V": {"set_by": "the saddle", "ΔH_kJ_per_mol": 258, "log10_of_the_prefactor_of_exp(−ΔH/RT)_per_s": 13.0}}, "400 °C": {"log10_of_the_rate_per_s": {"ωB97M-V": -7.0, "PBE0-D3(BJ)": -6.4, "r²SCAN-D4": -6.2, "ωB97M(2)": -7.2, "CCSD(T)": -6.9}, "spread_across_methods_in_powers_of_ten": 1.0, "in_ωB97M-V": {"set_by": "the saddle", "ΔH_kJ_per_mol": 258, "log10_of_the_prefactor_of_exp(−ΔH/RT)_per_s": 13.0}}}, "species": [{"species": "ZnMe(NiPr2)", "name": "(diisopropylamido)(methyl)zinc", "formula": "C7H17NZn", "spin": "singlet", "starts_relaxed": {"by the learned potential": 32, "by DFT, until clearly higher": 3}, "in_PBE0-D3(BJ)": {"bonds_to_the_centre": [{"ligand": "Me", "count": 1, "distances_Å": {"Zn–C": 1.913}, "bond_order": 0.63, "relaxed_force_constant_N_per_m": 240, "ligand's_intrinsic_charge_e": -0.55}, {"ligand": "NiPr2", "count": 1, "distances_Å": {"Zn–N": 1.819}, "bond_order": 0.48, "relaxed_force_constant_N_per_m": 323, "ligand's_intrinsic_charge_e": -0.7}], "angles_degrees": {"C–Zn–N": [180]}, "centre's_charge_e": {"intrinsic": 1.25, "Bader": 0.92}, "dipole_moment_D": 0.28, "highest_filled_level_eV": -5.58, "orbital_gap_eV": 5.3, "zero_point_energy_kJ_per_mol": 601.8, "entropy_at_298_K_J_per_mol_K": 478, "strongest_harmonic_infrared_bands_[cm⁻¹,km/mol]": [[1221, 100], [2968, 71], [3013, 64], [3110, 71], [3125, 141]], "atoms_Å": "Zn 0.000 0.000 0.000; C 1.395 1.239 0.421; H 1.726 1.767 -0.477; H 2.261 0.726 0.844; H 1.057 1.985 1.143; C -3.256 -0.678 -1.860; C -1.865 -1.298 -1.737; C -0.922 -0.659 -2.740; N -1.322 -1.183 -0.402; C -1.884 -2.068 0.595; C -1.401 -3.509 0.440; C -1.560 -1.559 1.987; H -3.679 -0.844 -2.854; H -3.199 0.400 -1.683; H -3.948 -1.101 -1.130; H -1.952 -2.362 -2.008; H 0.061 -1.134 -2.712; H -1.310 -0.734 -3.758; H -0.800 0.410 -2.524; H -2.981 -2.075 0.501; H -1.597 -3.890 -0.563; H -0.323 -3.560 0.614; H -1.900 -4.173 1.151; H -1.973 -2.211 2.758; H -0.473 -1.532 2.142; H -1.957 -0.552 2.139"}}, {"species": "ZnMe(NHiPr)", "name": "(isopropylamido)(methyl)zinc", "formula": "C4H11NZn", "spin": "singlet", "starts_relaxed": {"by the learned potential": 32, "by DFT, until clearly higher": 1}, "in_PBE0-D3(BJ)": {"bonds_to_the_centre": [{"ligand": "Me", "count": 1, "distances_Å": {"Zn–C": 1.911}, "bond_order": 0.63, "relaxed_force_constant_N_per_m": 242, "ligand's_intrinsic_charge_e": -0.55}, {"ligand": "NHiPr", "count": 1, "distances_Å": {"Zn–N": 1.806}, "bond_order": 0.5, "relaxed_force_constant_N_per_m": 333, "ligand's_intrinsic_charge_e": -0.7}], "angles_degrees": {"C–Zn–N": [179]}, "centre's_charge_e": {"intrinsic": 1.25, "Bader": 0.93}, "dipole_moment_D": 0.17, "highest_filled_level_eV": -5.96, "orbital_gap_eV": 5.61, "zero_point_energy_kJ_per_mol": 380.9, "entropy_at_298_K_J_per_mol_K": 412, "strongest_harmonic_infrared_bands_[cm⁻¹,km/mol]": [[709, 57], [1306, 76], [2950, 61], [3111, 63], [3125, 52]], "atoms_Å": "Zn 0.000 0.000 0.000; C 0.793 0.662 1.607; H 0.043 1.108 2.264; H 1.535 1.430 1.376; H 1.296 -0.134 2.159; C -1.739 0.367 -3.508; C -0.491 -0.222 -2.863; C 0.644 0.785 -2.877; N -0.735 -0.666 -1.509; H -2.559 -0.354 -3.492; H -2.062 1.255 -2.958; H -1.558 0.646 -4.549; H -0.173 -1.077 -3.482; H 0.876 1.113 -3.891; H 0.370 1.673 -2.296; H 1.554 0.355 -2.448; H -1.504 -1.315 -1.453"}}, {"species": "propene", "name": "propene", "formula": "C3H6", "smiles": "C=CC", "spin": "singlet"}], "run_times": ["search over shapes, conformers and spins, with the learned potential OrbMol-v2, 3 runs (9 to 26 atoms): 18 to 102 s each on 4 vCPUs (AMD EPYC).", "PBE0-D3(BJ) relaxations and vibrations, in the DFT code, 2 runs (17 to 26 atoms): 134 to 456 s each on 8 vCPUs (AMD EPYC).", "single points in four functionals, with PBE0's charges and bond orders, in the DFT code, 3 runs (17 to 26 atoms): 106 to 228 s each on 8 vCPUs (AMD EPYC).", "PBE0-D3(BJ) relaxations and vibrations, in the DFT code (9 atoms): 12 s on 4 vCPUs (AMD EPYC).", "single points in four functionals, with PBE0's charges and bond orders, in the DFT code (9 atoms): 27 s on 4 vCPUs (AMD EPYC).", "CCSD(T) in a triple-zeta basis, and MP2 in a quadruple-zeta one, in the DFT code, 2 runs (26 atoms): 30 to 34 s each on one H200.", "CCSD(T) in a triple-zeta basis, and MP2 in a quadruple-zeta one, in the DFT code (17 atoms): 282 s on 16 vCPUs (AMD EPYC).", "CCSD(T) in a triple-zeta basis, and MP2 in a quadruple-zeta one, in the DFT code (9 atoms): 7 s on 8 vCPUs (AMD EPYC).", "search for the saddle point, with the learned potential OrbMol-v2 (26 atoms): 957 s on 4 vCPUs (AMD EPYC).", "PBE0-D3(BJ) saddle search and vibrations, in the DFT code (26 atoms): 216 s on 8 vCPUs (AMD EPYC)."]}